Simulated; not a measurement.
{"formula": "Sr2Sb2O7", "space_group": "Imma", "property": "surface energy and band edges", "of": {"face": "(1 0 1)", "terminations": ["2 O, with 2 O at 0.45 Å and SrSb3 at 1.17 Å beneath it as cut", "2 O, with O at 0.40 Å beneath it as cut"]}, "method": {"name": "r²SCAN on a slab", "program": "dft"}, "notes": ["The cut breaks 17.9 Sr–O (2.37 to 2.84 Å) and 5.4 Sb–O (2.01 to 2.03 Å) bonds per nm², for the two new faces together.", "The slab's two sides differ, so its energy and stress are their means, and any pair of numbers is in the order of the terminations.", "The slab is bare and stoichiometric. A learned potential (PET-OMat) chose its cut.", "The values leave out spin–orbit coupling.", "The remaining notes are on the crystal's structure and ground state.", "The gap in r²SCAN is typically 20 to 30% too narrow, by our tests."], "caution": "Some of these results are doubtful; see the notes after them.", "structure": {"cell": {"a": 7.483, "b": 10.4, "c": 7.713}, "sites": [["Sr", "4a", 0, 0, 0], ["Sr", "4c", 0.25, 0.25, 0.25], ["Sb", "4b", 0, 0, 0.5], ["Sb", "4d", 0.25, 0.25, 0.75], ["O", "4e", 0, 0.25, 0.8467], ["O", "8h", 0, 0.0913, 0.2819], ["O", "16j", 0.203, 0.1188, 0.5695]], "relaxed_in": "r²SCAN", "starting_structure": "a calculated one from the Materials Project", "slab": {"atoms": 66, "thickness_A": 16.1, "surface_cell": {"a": 7.48, "b": 7.48, "gamma": 91.9}}}, "values": {"mean_surface_energy_J_per_m2": null, "ionisation_energy_eV": null, "electron_affinity_eV": null}, "ground_state": {"method": "r²SCAN", "program": "dft", "energy_above_hull_meV_per_atom": 0, "magnetic_order": "none"}, "notes_on_the_results": {"notes": ["As cut, the slab has an electric field inside, from a polar cut or from charge that passes between its sides, and it wasn't relaxed. Another termination of this face needn't have one. Such a field tilts a slab's levels, and makes its energy depend on its thickness. So its figures are unreliable, and none is given as a value."], "on_the_method": {"known_error": "None applies, since it gives no value."}}, "run_times": {"this_property": ["The learned potential PET-OMat, first guess at the structure, which DFT may not use (22 atoms): 12 s on 4 vCPUs (Intel Xeon).", "The learned potential PET-OMat, screening and relaxations of candidate slabs, 5 runs (at most 128 atoms): from 87 s (1 face) to 7.5 min (13 faces) on 16 vCPUs, summing to 15 min.", "r²SCAN single point, 28 runs: from 15 s (44 atoms, 24 k-points) to 15 min (132 atoms, 40 k-points, cell with vacuum) on 16 vCPUs (AMD EPYC), summing to 67 min.", "r²SCAN single point, 5 runs (22 atoms): from 14 s (36 k-points) to 28 s (108 k-points) on 4 vCPUs (AMD EPYC), summing to 95 s.", "r²SCAN relaxation in a fixed cell, 4 runs (cell with vacuum): from 54 s (66 atoms, 6 k-points, 6 steps) to 3.2 min (132 atoms, 6 k-points, 6 steps) on 16 vCPUs (AMD EPYC), summing to 8.6 min.", "r²SCAN single point with band energies, 2 runs (cell with vacuum): 3.9 min (110 atoms, 12 k-points, bands at 14 k-points) and 6.4 min (132 atoms, 6 k-points, bands at 17 k-points) on 16 vCPUs (AMD EPYC).", "r²SCAN single point with band energies (22 atoms, 3×3×3 k-mesh, bands at 1 k-point): 10 s on 4 vCPUs (AMD EPYC).", "HSE06 single point with band energies (22 atoms, 3×3×3 k-mesh, bands at 2 k-points): 26 s on 16 vCPUs (AMD EPYC).", "HSE06 single point, 2 runs (cell with vacuum): 29 min (88 atoms, 2 k-points) and 2.0 h (66 atoms, 6 k-points) on 16 vCPUs (AMD EPYC).", "Together these used 67 vCPU-hours.", "These runs were for 8 cuts of its faces together."]}}